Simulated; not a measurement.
{"formula": "BaGaAlTe4", "space_group": "P4/nbm", "property": "band gap under pressure", "method": {"name": "r²SCAN+rVV10, from cells of slightly less and more volume with the shape and atoms relaxed, at 0 K", "program": "dft", "known_error": "In our tests of r²SCAN on nine mostly stiff crystals without moments, the gap's dE/d ln V was on average 1.0 eV from the measured one and its dE/dP 7 meV per GPa, though a soft crystal's error per GPa can be many times that."}, "notes": ["The slopes leave out spin–orbit coupling, which can change them.", "The remaining notes are on the crystal's structure and ground state.", "The gap in r²SCAN+rVV10 is typically 20 to 30% too narrow, by our tests.", "With spin–orbit coupling a gap in r²SCAN+rVV10 is usually too narrow, so it needn't be nearer the real one than the gap without."], "caution": "Some of these results are doubtful; see the notes after them.", "values": {"gap_slope_with_pressure_meV_per_GPa": null, "gap_slope_with_log_volume_eV": null, "least_direct_gap_slope_with_log_volume_eV": 3.01, "hydrostatic_bulk_modulus_GPa": 25.8}, "structure": {"origin_choice": 2, "cell": {"a": 8.511, "c": 6.724}, "sites": [["Ba", "2a", 0.25, 0.25, 0], ["Ga", "2c", 0.75, 0.25, 0], ["Al", "2d", 0.75, 0.25, 0.5], ["Te", "8m", 0.0812, 0.9188, 0.2525]], "relaxed_in": "r²SCAN+rVV10", "starting_structure": "a calculated one, made by putting other elements into a structure from the Materials Project or the Crystallography Open Database and relaxing it with the learned potential PET-OMat"}, "ground_state": {"method": "r²SCAN+rVV10", "program": "dft", "energy_above_hull_meV_per_atom": 0, "band_gap_eV": 1.3, "band_gap_with_spin_orbit_eV": 1.05, "magnetic_order": "none"}, "notes_on_the_results": {"notes": ["With 2% less and more volume (steps of 0.02 in ln V), and the shape and atoms relaxed, the pressure changes by +0.54 and −0.49 GPa, which is a bulk modulus of 25.8 GPa. Each 1% of volume changes a by 0.40% and c by 0.20%.", "The r²SCAN+rVV10 gap changes by −60 meV when squeezed and by +43 meV when stretched. Those make no single slope, as the top of the valence bands moves to another k-point when stretched. The squeezed side alone gives a dE/d ln V of 2.99 eV and the stretched side 2.15, and neither counts as a result.", "The least direct gap changes by −60 meV when squeezed and by +61 meV when stretched, so its dE/d ln V is 3.01 eV and its dE/dP is −116.9 meV per GPa."]}, "run_times": {"this_property": ["r²SCAN+rVV10 relaxation in a fixed cell, 5 runs (14 atoms, 72 k-points): from 9 s (1 step) to 42 s (4 steps) on 16 vCPUs (AMD EPYC), summing to 99 s.", "r²SCAN+rVV10 single point with band energies, 3 runs (14 atoms, 24 k-points): from 10 s to 11 s (both of those: bands at 30 k-points) on 16 vCPUs (AMD EPYC), summing to 31 s.", "Together these used 35 vCPU-minutes."]}}